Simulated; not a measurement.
{"formula": "V2PdC", "space_group": "P6_3/mmc", "property": "Bader charges", "method": {"name": "r²SCAN, with Bader's analysis of the density", "program": "our DFT code", "known_error": "In our tests on over 100 crystals, our DFT code's and VASP's mean charges of an element differed by 0.01 e in the median, and by about 0.3 e at most, in perchlorates, where our DFT code's match a calculation with all the electrons."}, "notes": ["A Bader charge is not an oxidation state: in a salt it's usually smaller, and in an alloy it also counts how the atoms share the space.", "Our own script averages the atoms' charges, and gives any maximum of the density on a bond between two like atoms of a non-metal or metalloid to those atoms.", "Electrons between the atoms, as in an electride, count as an atom's unless the density has a maximum there."], "values": {"mean_charges_e": {"V": 1.31, "Pd": -0.83, "C": -1.8}, "mean_basin_volumes_Å3": {"V": 9.0, "Pd": 18.5, "C": 10.3}}, "structure": {"cell": {"a": 2.884, "c": 13.016}, "sites": [["V", "4f", "1/3", "2/3", 0.585], ["Pd", "2c", "1/3", "2/3", 0.25], ["C", "2a", 0, 0, 0]], "relaxed_in": "r²SCAN", "starting_structure": "a calculated one, made by putting other elements into a structure from the Materials Project or the Crystallography Open Database and relaxing it with the learned potential PET-OMat"}, "ground_state": {"method": "r²SCAN", "program": "our DFT code", "energy_above_hull_meV_per_atom": 23, "magnetic_order": "none"}, "run_times": {"this_property": ["Our DFT code, r²SCAN single point with Bader charges (8 atoms, 1,156 k-points): 15 s on 4 vCPUs (AMD EPYC)."]}}